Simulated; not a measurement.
{"formula": "C12H8I4N2O2Ru", "space_group": "P-1", "property": "electric field gradients and quadrupole couplings", "method": {"name": "r²SCAN+rVV10", "program": "dft", "known_error": "In our tests on 74 crystals, 83 quadrupole couplings of various elements lay typically 10% from the measured ones, and within 25% four times in five, though small ones can be far off."}, "notes": ["The gradients are for atoms at rest. Vzz is the tensor's principal value of largest size. A coupling is the size of eQVzz/h, for the isotope's tabulated quadrupole moment Q (Stone, IAEA, INDC(NDS)-0833, 2021). A site's number counts its element's sites in the structure's order.", "Spin–orbit coupling is left out, which can move the gradients at and beside I. In our tests it moved some heavy elements' by next to nothing, and Bi's in Bi₂Se₃ by over half.", "Our tests had no ²H, and no ¹⁴N in a molecule. Where water or a CH₃, NH₃ or NH₄ group turns, a measured coupling is an average, and can be far smaller.", "The remaining notes are on the crystal's structure and ground state.", "With spin–orbit coupling a gap in r²SCAN+rVV10 is usually too narrow, so it needn't be nearer the real one than the gap without."], "caution": "Some of these results are doubtful; see the notes after them.", "values": {"sites": {"N1": {"Vzz_1e21_V_per_m2": -4.95, "asymmetry": 0.11, "isotope": "14N", "quadrupole_coupling_size_MHz": 2.45, "highest_NQR_line_MHz": 1.9}, "N2": {"Vzz_1e21_V_per_m2": -4.95, "asymmetry": 0.06, "isotope": "14N", "quadrupole_coupling_size_MHz": 2.45, "highest_NQR_line_MHz": 1.87}, "H1": {"Vzz_1e21_V_per_m2": 2.85, "asymmetry": 0.1, "isotope": "2H", "quadrupole_coupling_size_MHz": 0.197, "highest_NQR_line_MHz": 0.153}, "H2": {"Vzz_1e21_V_per_m2": 2.83, "asymmetry": 0.07, "isotope": "2H", "quadrupole_coupling_size_MHz": 0.195, "highest_NQR_line_MHz": 0.15}, "H3": {"Vzz_1e21_V_per_m2": 2.8, "asymmetry": 0.07, "isotope": "2H", "quadrupole_coupling_size_MHz": 0.193, "highest_NQR_line_MHz": 0.148}, "H4": {"Vzz_1e21_V_per_m2": 2.83, "asymmetry": 0.06, "isotope": "2H", "quadrupole_coupling_size_MHz": 0.196, "highest_NQR_line_MHz": 0.149}, "H5": {"Vzz_1e21_V_per_m2": 2.76, "asymmetry": 0.03, "isotope": "2H", "quadrupole_coupling_size_MHz": 0.191, "highest_NQR_line_MHz": 0.145}, "H6": {"Vzz_1e21_V_per_m2": 2.82, "asymmetry": 0.04, "isotope": "2H", "quadrupole_coupling_size_MHz": 0.195, "highest_NQR_line_MHz": 0.149}, "H7": {"Vzz_1e21_V_per_m2": 2.78, "asymmetry": 0.08, "isotope": "2H", "quadrupole_coupling_size_MHz": 0.192, "highest_NQR_line_MHz": 0.148}, "H8": {"Vzz_1e21_V_per_m2": 2.86, "asymmetry": 0.06, "isotope": "2H", "quadrupole_coupling_size_MHz": 0.198, "highest_NQR_line_MHz": 0.151}, "Ru": {"Vzz_1e21_V_per_m2": 13.6, "asymmetry": 0.03, "isotope": "101Ru", "quadrupole_coupling_size_MHz": 151, "highest_NQR_line_MHz": 45.4}, "C1": {"Vzz_1e21_V_per_m2": 3.0, "asymmetry": 0.99}, "C2": {"Vzz_1e21_V_per_m2": 3.02, "asymmetry": 0.21}, "C3": {"Vzz_1e21_V_per_m2": -2.32, "asymmetry": 0.77}, "C4": {"Vzz_1e21_V_per_m2": 3.17, "asymmetry": 0.09}, "C5": {"Vzz_1e21_V_per_m2": 4.04, "asymmetry": 0.06}, "C6": {"Vzz_1e21_V_per_m2": 3.08, "asymmetry": 0.2}, "C7": {"Vzz_1e21_V_per_m2": -2.27, "asymmetry": 0.75}, "C8": {"Vzz_1e21_V_per_m2": 3.96, "asymmetry": 0.03}, "C9": {"Vzz_1e21_V_per_m2": -6.52, "asymmetry": 0.07}, "C10": {"Vzz_1e21_V_per_m2": 3.18, "asymmetry": 0.07}, "C11": {"Vzz_1e21_V_per_m2": -2.9, "asymmetry": 0.95}, "C12": {"Vzz_1e21_V_per_m2": -6.49, "asymmetry": 0.06}, "O1": {"Vzz_1e21_V_per_m2": 1.34, "asymmetry": 0.78, "isotope": "17O", "quadrupole_coupling_size_MHz": 0.832, "highest_NQR_line_MHz": 0.228}, "O2": {"Vzz_1e21_V_per_m2": -1.47, "asymmetry": 0.93, "isotope": "17O", "quadrupole_coupling_size_MHz": 0.911, "highest_NQR_line_MHz": 0.244}, "I1": {"Vzz_1e21_V_per_m2": 125, "asymmetry": 0.02, "Vzz_axis": "towards a neighbouring I", "isotope": "127I", "quadrupole_coupling_size_MHz": 2072, "highest_NQR_line_MHz": 622}, "I2": {"Vzz_1e21_V_per_m2": 50.1, "asymmetry": 0.87, "Vzz_axis": "towards a neighbouring Ru", "isotope": "127I", "quadrupole_coupling_size_MHz": 833, "highest_NQR_line_MHz": 225}, "I3": {"Vzz_1e21_V_per_m2": 109, "asymmetry": 0.02, "Vzz_axis": "towards a neighbouring I", "isotope": "127I", "quadrupole_coupling_size_MHz": 1815, "highest_NQR_line_MHz": 544}, "I4": {"Vzz_1e21_V_per_m2": 57.1, "asymmetry": 0.56, "Vzz_axis": "towards a neighbouring Ru", "isotope": "127I", "quadrupole_coupling_size_MHz": 949, "highest_NQR_line_MHz": 270}}}, "structure": {"cell": {"a": 9.256, "b": 10.317, "c": 10.435, "alpha": 112.42, "beta": 93.79, "gamma": 90.33}, "sites": [["N", "2i", 0.1205, 0.3424, 0.1342], ["N", "2i", 0.3156, 0.2198, 0.9574], ["H", "2i", 0.0655, 0.4287, 0.3373], ["H", "2i", 0.0697, 0.2416, 0.7144], ["H", "2i", 0.0954, 0.6974, 0.1522], ["H", "2i", 0.1877, 0.5254, 0.723], ["H", "2i", 0.2697, 0.5921, 0.9742], ["H", "2i", 0.266, 0.1352, 0.5637], ["H", "2i", 0.4796, 0.8596, 0.0757], ["H", "2i", 0.4981, 0.0808, 0.6719], ["Ru", "2i", 0.3312, 0.2808, 0.1767], ["C", "2i", 0.0262, 0.402, 0.2302], ["C", "2i", 0.062, 0.6688, 0.0431], ["C", "2i", 0.0784, 0.3086, -0.002], ["C", "2i", 0.1148, 0.5724, 0.8042], ["C", "2i", 0.1598, 0.6098, 0.9433], ["C", "2i", 0.1705, 0.2187, 0.7589], ["C", "2i", 0.1894, 0.2475, 0.9007], ["C", "2i", 0.281, 0.1587, 0.6742], ["C", "2i", 0.3248, 0.3439, 0.3694], ["C", "2i", 0.4084, 0.1282, 0.733], ["C", "2i", 0.4216, 0.1612, 0.875], ["C", "2i", 0.4824, 0.7825, 0.8084], ["O", "2i", 0.3177, 0.3836, 0.4872], ["O", "2i", 0.3675, 0.8218, 0.8035], ["I", "2i", 0.0227, 0.8623, 0.6294], ["I", "2i", 0.2126, 0.0253, 0.1387], ["I", "2i", 0.233, 0.7396, 0.4397], ["I", "2i", 0.447, 0.5307, 0.1982]], "relaxed_in": "r²SCAN+rVV10", "starting_structure": "a measured one from the Crystallography Open Database"}, "ground_state": {"method": "r²SCAN+rVV10", "program": "dft", "energy_above_hull_meV_per_atom": 183, "magnetic_order": "none"}, "notes_on_the_results": {"notes": ["By Löwdin's projections, I1's p orbital along the axis of Vzz holds 1.16 electrons, and the two across it 1.97 each on average; I3's p orbital along the axis of Vzz holds 1.23 electrons, and the two across it 1.97 each on average; I4's p orbital along the axis of Vzz holds 1.50 electrons, and the two across it 1.89 each on average. These counts move charge from anions to cations, so they compare only between sites with like neighbours, and to about 0.03 electron. In our tests such counts followed large changes of a gradient, but not always those of about 10%.", "Where the asymmetry is near 1, Vzz's sign and axis say little.", "The remaining notes are on the crystal's structure and ground state.", "The ground state's band edges weren't searched for again with spin–orbit coupling, so its gap with that may be too wide.", "In our tests on crystals of molecules, so narrow a gap in r²SCAN+rVV10 was typically 25 to 40% narrower than HSE06's."]}, "run_times": {"this_property": ["r²SCAN+rVV10 single point with electric field gradients (58 atoms, 48 k-points): 57 s on 16 vCPUs (Intel Xeon).", "r²SCAN+rVV10 single point (58 atoms, 48 k-points): 78 s on 16 vCPUs (Intel Xeon).", "Together these used 36 vCPU-minutes."]}}